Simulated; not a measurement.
{"formula": "SrLa2Sn2", "space_group": "P4/mbm", "property": "band gap", "method": {"name": "HSE06, without phonons or spin–orbit coupling", "program": "dft", "known_error": "In our tests HSE06 closed several narrow gaps, of up to 0.3 eV, and an optical one of 0.75 eV. A zero can also be false where the real crystal has a lower symmetry."}, "structure": {"cell": {"a": 9.061, "c": 4.215}, "sites": [["Sr", "2a", 0, 0, 0], ["La", "4h", 0.1327, 0.6327, 0.5], ["Sn", "4g", 0.333, 0.833, 0]], "relaxed_in": "r²SCAN", "starting_structure": "a calculated one from the Alexandria database"}, "values": {"band_gap_eV": 0.0, "band_gap_with_spin_orbit_eV": null}, "ground_state": {"method": "r²SCAN", "program": "dft", "energy_above_hull_meV_per_atom": 105, "band_gap_eV": 0.0, "band_gap_with_spin_orbit_eV": 0.0, "magnetic_order": "none"}, "notes_on_the_results": {"notes": ["HSE06 with spin–orbit coupling wasn't run, since so plain a metal would have no gap with it either."]}, "run_times": {"this_property": ["HSE06 single point with band energies (10 atoms, 63 k-points, bands at 9 k-points): 35 s on 16 vCPUs (Intel Xeon)."]}}